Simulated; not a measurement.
{"formula": "C8H6O2N2S4", "space_group": "P-1", "property": "electric field gradients and quadrupole couplings", "method": {"name": "r²SCAN+rVV10", "program": "dft", "known_error": "In our tests on 74 crystals, 83 quadrupole couplings of various elements lay typically 10% from the measured ones, and within 25% four times in five, though small ones can be far off."}, "notes": ["The gradients are for atoms at rest. Vzz is the tensor's principal value of largest size. A coupling is the size of eQVzz/h, for the isotope's tabulated quadrupole moment Q (Stone, IAEA, INDC(NDS)-0833, 2021). A site's number counts its element's sites in the structure's order.", "Our tests had no ²H, and no ¹⁴N in a molecule. Where water or a CH₃, NH₃ or NH₄ group turns, a measured coupling is an average, and can be far smaller."], "caution": "Some of these results are doubtful; see the notes after them.", "values": {"sites": {"C1": {"Vzz_1e21_V_per_m2": 2.76, "asymmetry": 0.74}, "C2": {"Vzz_1e21_V_per_m2": -1.79, "asymmetry": 0.24}, "C3": {"Vzz_1e21_V_per_m2": 4.03, "asymmetry": 0.16}, "C4": {"Vzz_1e21_V_per_m2": 2.02, "asymmetry": 0.95}, "H1": {"Vzz_1e21_V_per_m2": 2.67, "asymmetry": 0.07, "isotope": "2H", "quadrupole_coupling_size_MHz": 0.185, "highest_NQR_line_MHz": 0.142}, "H2": {"Vzz_1e21_V_per_m2": 2.76, "asymmetry": 0.08, "isotope": "2H", "quadrupole_coupling_size_MHz": 0.191, "highest_NQR_line_MHz": 0.147}, "H3": {"Vzz_1e21_V_per_m2": 2.72, "asymmetry": 0.07, "isotope": "2H", "quadrupole_coupling_size_MHz": 0.188, "highest_NQR_line_MHz": 0.144}, "O": {"Vzz_1e21_V_per_m2": -14.3, "asymmetry": 0.09, "isotope": "17O", "quadrupole_coupling_size_MHz": 8.83, "highest_NQR_line_MHz": 2.64}, "N": {"Vzz_1e21_V_per_m2": -6.02, "asymmetry": 0.12, "Vzz_axis": "at 89° to its shortest bond (to C)", "isotope": "14N", "quadrupole_coupling_size_MHz": 2.97, "highest_NQR_line_MHz": 2.32}, "S1": {"Vzz_1e21_V_per_m2": -21.3, "asymmetry": 0.55, "isotope": "33S", "quadrupole_coupling_size_MHz": 35.7, "highest_NQR_line_MHz": 18.7}, "S2": {"Vzz_1e21_V_per_m2": 18.7, "asymmetry": 0.89, "isotope": "33S", "quadrupole_coupling_size_MHz": 31.3, "highest_NQR_line_MHz": 17.6}}}, "structure": {"cell": {"a": 4.685, "b": 5.493, "c": 10.492, "alpha": 82.37, "beta": 82.49, "gamma": 86.12}, "sites": [["C", "2i", 0.0401, 0.2569, 0.3576], ["C", "2i", 0.0844, 0.0271, 0.443], ["C", "2i", 0.2507, 0.4734, 0.1473], ["C", "2i", 0.4417, 0.0717, 0.2451], ["H", "2i", 0.0678, 0.5984, 0.1724], ["H", "2i", 0.2319, 0.4042, 0.0562], ["H", "2i", 0.4513, 0.5674, 0.1384], ["O", "2i", 0.1526, 0.5873, 0.6226], ["N", "2i", 0.2494, 0.269, 0.2505], ["S", "2i", 0.2944, 0.9628, 0.8715], ["S", "2i", 0.372, 0.8482, 0.3798]], "relaxed_in": "r²SCAN+rVV10", "starting_structure": "a measured one from the Crystallography Open Database"}, "ground_state": {"method": "r²SCAN+rVV10", "program": "dft", "energy_above_hull_meV_per_atom": 214, "magnetic_order": "none"}, "notes_on_the_results": {"notes": ["By Löwdin's projections, N's p orbital along the axis of Vzz holds 1.48 electrons, and the two across it 1.19 each on average. These counts move charge from anions to cations, so they compare only between sites with like neighbours, and to about 0.03 electron. In our tests such counts followed large changes of a gradient, but not always those of about 10%.", "Where the asymmetry is near 1, Vzz's sign and axis say little.", "The remaining notes are on the crystal's structure and ground state.", "Its volume ends 6% smaller than in the measured structure from which it began. The calculation leaves out thermal and zero-point expansion.", "In our tests on crystals of molecules, so narrow a gap in r²SCAN+rVV10 was typically 25 to 40% narrower than HSE06's, which may itself be too narrow."]}, "run_times": {"this_property": ["r²SCAN+rVV10 single point with electric field gradients (22 atoms, 144 k-points): 8 s on 16 vCPUs (AMD EPYC).", "r²SCAN+rVV10 single point (22 atoms, 144 k-points): 15 s on 16 vCPUs (AMD EPYC).", "Together these used 6.1 vCPU-minutes."]}}